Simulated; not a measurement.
{"formula": "Ba2Yb(BO3)2Cl", "space_group": "P2_1/m", "property": "band gap", "method": {"name": "HSE06, without phonons or spin–orbit coupling", "program": "dft", "known_error": "We have no test on such magnets, and in our tests on 44 magnetic insulators of 3d metals HSE06 missed the measured gap by 0.7 eV on average."}, "notes": ["The least direct gap is taken within one spin.", "Spin–orbit coupling, which is left out, splits a partly filled f shell, and may change this gap markedly.", "Coordinates of k are in the reciprocal axes of the conventional cell.", "The remaining notes are on the crystal's structure and ground state.", "r²SCAN binds trivalent Yb too weakly, by about 0.6 eV for each Yb atom beyond its usual error, and divalent YbCl₂ by 0.4, in our tests against measurement. It also puts Yb's filled 4f levels too high, which narrows the gap of a compound of divalent Yb or closes it.", "r²SCAN can choose the wrong magnetic order, or give one to a crystal that really has none."], "caution": "The crystal's structure or ground state is in some doubt; see the notes after the results.", "values": {"band_gap_eV": 4.61, "gap_type": "between opposite spins", "valence_top_at": "zone-boundary point k = (0.5, 0, 0)", "conduction_bottom_at": "zone-boundary point k = (0.5, 0.5, 0)", "least_direct_gap_eV": 4.69, "least_direct_gap_at": "zone-boundary point k = (0.5, 0, 0)", "band_gap_with_spin_orbit_eV": null}, "structure": {"cell": {"a": 6.399, "b": 5.275, "c": 11.246, "beta": 96.25}, "sites": [["Ba", "2e", 0.0915, 0.25, 0.2042], ["Ba", "2e", 0.3441, 0.25, 0.5767], ["Yb", "2e", 0.3477, 0.25, 0.9145], ["B", "2e", 0.6231, 0.25, 0.2715], ["B", "2e", 0.7885, 0.25, 0.9287], ["O", "2e", 0.4769, 0.25, 0.3522], ["O", "2e", 0.9938, 0.25, 0.91], ["O", "4f", 0.2917, 0.5263, 0.7657], ["O", "4f", 0.3276, 0.5297, 0.0653], ["Cl", "2e", 0.8517, 0.25, 0.5873]], "relaxed_in": "r²SCAN", "starting_structure": "a measured one from the Crystallography Open Database"}, "ground_state": {"method": "r²SCAN", "program": "dft", "energy_above_hull_meV_per_atom": 0, "band_gap_eV": 0.93, "band_gap_with_spin_orbit_eV": 0.78, "magnetic_order": "ferromagnetic", "kind_of_order_is_decided_in_this_method": false}, "notes_on_the_results": {"notes": ["The valence top is in the majority spin, and the conduction bottom in the other.", "HSE06 with spin–orbit coupling isn't set up here for magnets. The change that the coupling makes in r²SCAN would leave a gap of 4.46 eV, but what it does to this partly filled shell there needn't hold in HSE06.", "The remaining notes are on the crystal's structure and ground state.", "The magnetic order is undecided, since the lowest states are too close to rank with confidence.", "The gap depends on the order: in r²SCAN and on the same k-points, another state, with opposed spins and no net moment, has a gap that is 0.15 eV wider."]}, "run_times": {"this_property": ["HSE06 single point with band energies (24 atoms, 24 k-points, bands at 7 k-points, spin-polarised): 11 min on 16 vCPUs (AMD EPYC)."]}}